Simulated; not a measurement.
{"formula": "MgZnGa14", "space_group": "Cmmm", "property": "optical response and colour of a metal", "method": {"name": "r²SCAN", "program": "dft", "known_error": "In our tests on 21 metals, its reflectance near 633 nm missed the measured one by 4 percentage points in the median, but by 19 to 28 in copper, TiN and AuAl₂, and in an earlier test by 38 in VN."}, "notes": ["The spectrum is that of independent particles, without local fields or spin–orbit coupling. The free electrons' damping isn't calculated, but taken as 0.1 eV. The transitions between bands are smeared by 0.1 eV, and their lifetimes, which would smooth peaks and dips, are left out.", "A reflectance is a flat surface's at normal incidence, and the colour is that of its mirror reflection in daylight. They and ε are means over polarisations. The film is free-standing and has that mean ε, and the sunlight is AM1.5G. The sphere is far smaller than the wavelength, and a value for a range is a mean over photon energy.", "The lowest plasmon is taken as the first energy at which ε₁ rises through zero with an ε₂ under 2, or under 5 if that zero is sharp. The strongest peak of energy loss can lie far higher. Over 8 eV ε₁ often grazes zero, so the plasmon can be many eV wide, and another zero could have counted. Its energy hasn't been tested against measurement."], "structure": {"cell": {"a": 8.213, "b": 8.454, "c": 8.127}, "sites": [["Mg", "2a", 0, 0, 0], ["Zn", "2b", 0.5, 0, 0], ["Ga", "2c", 0.5, 0, 0.5], ["Ga", "2d", 0, 0, 0.5], ["Ga", "4e", 0.25, 0.25, 0], ["Ga", "4f", 0.25, 0.25, 0.5], ["Ga", "8n", 0, 0.2531, 0.2473], ["Ga", "8o", 0.2553, 0, 0.249]], "relaxed_in": "r²SCAN", "starting_structure": "a calculated one from the Alexandria database"}, "values": {"unscreened_plasma_energy_of_free_electrons_eV": 9.26, "least_unscreened_plasma_energy_over_polarisations_eV": 8.73, "polarisation_of_plasmon_and_onset": "along b", "lowest_plasmon_eV": 13.67, "interband_onset_eV": null, "reflectance_percent": {"450 nm": 93, "550 nm": 93, "633 nm": 93, "650 nm": 93}, "permittivity_at_633_nm": {"ε1": -59, "ε2": 19}, "interband_ε2": {"0.5 eV": 264, "0.75 eV": 138, "1 eV": 108, "1.25 eV": 72, "1.5 eV": 41, "2 eV": 17, "3 eV": 4.9, "5 eV": 1.0}, "plasmonic_quality_−ε1/ε2_at_633_nm": 3.1, "colour_CIELAB": {"L*": 97, "a*": 0, "b*": 0, "C*": 0}, "sunlight_absorbed_by_an_opaque_piece_percent": 8, "daylight_through_a_10_nm_film_percent": 8, "width_of_hyperbolic_range_eV": 0.0, "absorption_of_a_small_sphere_in_water_um2_per_um3": {"400 to 700 nm": 2.0, "700 to 1350 nm": 0.58}, "mean_interband_ε2_from_800_to_2500_nm": 112}, "ground_state": {"method": "r²SCAN", "program": "dft", "energy_above_hull_meV_per_atom": 126, "magnetic_order": "none"}, "notes_on_the_results": {"notes": ["The free electrons' plasma energy is 9.26 eV (9.3 along a, 9.7 along b and 8.7 along c). The plasmon is given for light polarised along b, where the crystal conducts best. With the transitions between bands, the lowest plasmon lies at 13.67 eV, where that polarisation's ε₁ rises through zero and ε₂, with the free electrons' part, is 0.07.", "For light polarised along b, the ε₂ of the transitions between bands is already over 1 at 0.3 eV, the lowest energy that is looked at, so no onset is given. A clear window, in which it stays under 1 just above the plasmon, is looked for only where the plasmon lies under 5 eV.", "The absorption of a small sphere of it in water has no strong, clear peak between 0.5 and 5 eV, but rises to 22 μm² per μm³ by 5 eV. The sphere's plasmon needs ε₁ near −3.5 and a small ε₂."]}, "run_times": {"this_property": ["r²SCAN single point with independent-particle optics (16 atoms, 216 k-points, 189 bands, k·p interpolation between the k-points): 6.8 min on 4 vCPUs (AMD EPYC)."]}}